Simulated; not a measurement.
{"formula": "Ca5Ga6", "space_group": "Cmmm", "property": "orbital make-up of the electronic states", "method": {"name": "r²SCAN, with Löwdin's projections of the states", "program": "our DFT code", "known_error": "In our tests on 61 crystals, our DFT code and VASP agreed within 0.05 eV on a centre and 1 point on a share nine times in ten, but another choice of orbitals often changes a share by 10 to 60% of itself, and typically moves a centre by 0.1 eV, or by 0.3 for an early metal's d and 0.7 for a metal's p."}, "notes": ["Our DFT code projects the states on free atoms' orbitals, made orthogonal by Löwdin's method, and our own script averages over energy, so counts and shares are approximate.", "A shell's centre is the mean energy of the middle 80% of its filled states, over all its element's atoms, and its marks are the means around their 10% and 90% points. Its count includes its share of the bonds, so a formally empty shell has one too.", "Energies are from the Fermi level, and states are counted down to −17 eV. A shell may have gaps between its marks, so its centre is a mean and needn't be a level. Weight in a distant band can pull a mark far out, and the centre too.", "Densities of states are of both spins, and are converged to about 5%, except beside narrow peaks and in dips. Those at the Fermi level are averaged over about 0.1 eV, so beside a steep edge they take in its tail.", "The rest of the states lies in shells that aren't named, such as most elements' outer s, or in no orbital, as between the atoms. Most metals' empty p shells aren't projected on, so their neighbours' counts and shares take in part of that weight.", "The empty d shell of Ca is projected on for the shares, and not for the counts.", "The d shell of Ca is wide enough to take in part of the neighbours' states, so its weight at the Fermi level can be too high."], "values": {"filled_shells": {"Ga 4s": {"electrons_per_atom": 1.3, "centre_eV": -6.14, "lower_mark_eV": -8.3, "upper_mark_eV": -2.6}, "Ga 4p": {"electrons_per_atom": 2.8, "centre_eV": -1.84, "lower_mark_eV": -5.8, "upper_mark_eV": -0.3}}, "states_at_the_fermi_level_per_eV_per_atom": 0.57, "mean_states_per_eV_per_atom_in_ranges_from_the_fermi_level": {"−1.5 to 0 eV": 0.62, "−0.3 to 0 eV": 0.64, "0 to 0.3 eV": 0.48, "0 to 1.5 eV": 0.46}, "shares_at_the_fermi_level_percent": {"Ga 4p": 61, "Ca 3d": 33, "Ga 4s": 1, "the rest": 5}, "states_at_the_fermi_level_per_eV_per_atom_of_its_element": {"Ca 3d": 0.42, "Ga 4s": 0.014, "Ga 4p": 0.63}}, "structure": {"cell": {"a": 4.273, "b": 29.808, "c": 4.373}, "sites": [["Ca", "2a", 0, 0, 0], ["Ca", "4i", 0, 0.3843, 0], ["Ca", "4j", 0, 0.1965, 0.5], ["Ga", "4i", 0, 0.2741, 0], ["Ga", "4j", 0, 0.0859, 0.5], ["Ga", "4j", 0, 0.4588, 0.5]], "relaxed_in": "r²SCAN", "starting_structure": "a calculated one from the Alexandria database"}, "ground_state": {"method": "r²SCAN", "program": "our DFT code", "energy_above_hull_meV_per_atom": 8, "magnetic_order": "none"}, "notes_on_the_results": {"notes": ["Within 1.5 eV of the Fermi level the density of states, per eV and atom and averaged over about 0.1 eV, is highest (0.76) at −0.70 eV. It stays above half of that from −2.28 to +0.42 eV, which reaches beyond those 1.5 eV. Within 1.5 eV of the Fermi level it is lowest (0.30) at +0.75 eV."]}, "run_times": {"this_property": ["Our DFT code, r²SCAN single point with density of states, 2 runs (11 atoms, 648 k-points, 3,840-point k-mesh for the density of states): 71 to 73 s each on 16 vCPUs (AMD EPYC).", "Of these, the runs added for the analysis of the shells (methods run: r²SCAN) used 19 vCPU-minutes.", "Of these, the runs added for the analysis of the Fermi level (methods run: r²SCAN) used 19 vCPU-minutes.", "A calculation may also rest on runs that weren't added for it."]}}